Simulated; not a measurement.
{"film": "amorphous In–Ga–Zn oxide (In:Ga:Zn = 2:3:1)", "defect": "one H in an oxygen vacancy", "method": "Plane-wave PAW DFT in VASP 6.6.1, with the potentials In_d, Ga_d_GW, Zn, O and H, at 450 eV, in a periodic amorphous cell of about 72 metal atoms, made self-consistent at the one k-point (¼, ¼, ¼). Each run begins with a rough one in PBEsol, which in a charged cell gives a BRMIX warning, as it starts from neutral atoms. Every run is a single point at a structure that r²SCAN relaxed in our DFT code, in a cell that a learned potential had quenched. A defect's structure is a minimum from a search about one site. It needn't be the lowest there, nor its charge the stable one. The cell has one defect for about 100 O, and a uniform background cancels any charge. Its O are matched to the perfect film's by the least movement, which also names any vacant site, and a distance from the defect is from the nearest of that site and its H. r²SCAN and LAK are meta-GGAs, and HSE06 is a screened hybrid. A hyperfine coupling, as ESR or ENDOR sees it, is between the cell's one unpaired electron and a nucleus, with the atoms at rest, scalar relativity and no spin–orbit coupling. It has an isotropic (Fermi contact) part and a dipolar one, and its principal values include both. The core's polarisation is included for O, and left out for the metals. The nuclear g-factors are 5.586 for ¹H, −0.758 for ¹⁷O, 1.231 for ¹¹⁵In, 1.344 for ⁶⁹Ga and 0.350 for ⁶⁷Zn, from PySCF's table. An atom's spin is that within its own sphere, so the atoms' spins add up to less than one, and H's small sphere holds only about 37% of a neutral H atom's. The spread is the share of the atoms over which the spin lies, by the participation ratio of their spins' sizes. The pattern's standard deviation is that in field of all the ESR lines together, resolved splittings included, from the couplings of all the cell's In, Ga and H, taken as those isotopes, over all directions, at a g of 2 and in a much greater field. It isn't one line's width, and where one nucleus gives most of it, ESR may see separate lines. In, Ga and Zn count as bonded to O within 2.65, 2.35 and 2.5 Å, and to H within 2.45, 2.2 and 2.25, and H to O within 1.3.", "film's_making": "The film is modelled by 8 cubic, periodic and stoichiometric cells of 174 atoms, with no surface and no hydrogen of their own. A learned potential cooled each from a melt, at 10 K/ps from 1,900 to 700 K, at no pressure. r²SCAN relaxed the cells to zero pressure, though a cube keeps a shear stress of about 1 GPa, and aged them: it put a vacancy (neutral, and +2) or a proton at each O, or a hydride beside each metal atom, relaxed, undid that and relaxed again, and kept any form that was over 0.04 eV lower with no O–O or metal–metal bond. A wider search can still find lower ones. A sputtered or ALD film isn't made so, and its structure may differ.", "known_errors": "Such a form is almost never the stable one, and many sites have none. Of about 2,100, 99% lay over the mean of the two neighbouring charges in HSE06, and a neutral H atom by 1.7 to 3.2 eV. In eight small radicals in r²SCAN, each element's largest principal values were on average within 3% of those of PySCF with all electrons. In another, whose spin lies in a p orbital of O, r²SCAN's isotropic part there was 50% too large, and HSE06's 4%. At a Zn with spin in its d shell, the core's term that is left out can exceed the isotropic coupling. In six defects' cells in r²SCAN, four k-points moved the largest isotropic coupling by at most 3%, though in three the gap closed, so a larger cell, which wasn't tried, might not hold the electron so. LAK's and HSE06's values are at r²SCAN's structure, and would differ at their own. No second code has repeated a film.", "lab_check": "Against the largest principal values at ten nuclei, of interstitial Zn in ZnSe, H in CaF₂, muonium in MgO and the radicals ZnH, GaO and InO, HSE06's median miss was 5%, with eight within 30%, which passes our bars of 15% and three quarters. r²SCAN's was 5%, and LAK's 6%. But the only Ga and In among them, in GaO and InO, were 46 and 68% too small in HSE06, 30 and 44% in r²SCAN, and 10 and 12% in LAK. We found no measured coupling of a vacancy, or in a film.", "series": "Hyperfine couplings: single H atoms in oxygen vacancies in amorphous In–Ga–Zn oxide (In:Ga:Zn = 2:3:1)", "cell": {"name": "cell 5, site 104", "atoms_with_no_defect": "In24 Ga36 Zn12 O102", "side_Å": 12.95, "film's_density_g/cm³": 5.81}, "charge": "0", "hydrogen_is": "H on metal", "metals_about_the_vacant_site_in_the_perfect_film": "In2Ga2", "atoms_within_4_Å_of_the_defect_or_described_below,_by_their_numbers_in_this_cell,_xyz_in_Å": "the vacant site: -0.24 3.12 2.57; H 173: 0.00 0.00 0.00; Ga 48: 1.35 0.88 0.20; In 5: -1.30 1.91 3.00; O 137: -0.18 2.05 1.26; Zn 65: 0.17 3.99 1.04; Ga 45: -1.14 -1.65 0.05; Ga 47: -1.02 4.73 3.83; O 126: -0.56 5.56 2.29; O 108: 2.37 -0.50 -0.73; In 6: -1.94 1.74 -0.33; O 146: -2.59 -0.33 -0.35; O 172: 0.46 -2.60 0.32; O 119: -0.73 -1.77 -1.86; O 95: 0.17 4.06 5.10; O 118: -1.69 -1.41 1.89; O 169: -0.03 0.46 3.83; O 87: -1.09 1.60 -2.35; In 1: 1.39 -2.23 -1.58; O 96: 1.83 2.40 -0.76; O 131: 2.39 1.03 1.72; Ga 32: 1.69 0.74 3.37; O 140: -1.04 3.72 -0.49; O 105: -3.02 1.58 1.69; O 81: -2.24 1.79 4.87; O 151: 1.74 5.00 0.39; O 136: 2.54 2.03 4.49; O 132: -2.51 4.77 4.91; Zn 71: 3.27 3.74 3.84; In 7: 0.40 3.19 -2.02; O 128: 2.61 5.62 3.38; In 16: -1.55 3.19 6.30; O 109: -2.55 -3.01 -0.50; In 2: -4.21 1.23 4.87; Ga 39: -1.23 -5.69 1.84", "about_this_form": ["In r²SCAN this form's highest filled level lies over the conduction edge or within 0.3 eV of it, so in a larger cell the band may take its electrons."], "electrons": "one more than O²⁻, OH⁻, H⁻ and H₂ need", "spin's_spread": {"r²SCAN": 0.055, "LAK": 0.05, "HSE06": 0.046}, "atom_with_the_most_spin_in_its_sphere": {"r²SCAN": "In 5", "LAK": "In 5", "HSE06": "In 5"}, "nuclei,_which_are_any_H_and_the_atoms_with_the_most_spin_or_contact_density": [{"nucleus": "¹H of atom 173", "neighbours_(and_how_many_O_each_metal_has)": "Ga at 1.63 Å (4 O), Ga at 2.00 Å (5 O); nearest O at 2.41 and 2.53 Å", "spin_in_s,_p_and_d": {"r²SCAN": "0.008 0.000 0.000", "LAK": "0.007 0.000 0.000", "HSE06": "0.007 0.000 0.000"}, "isotropic_coupling_MHz": {"r²SCAN": 31.4, "LAK": 26.7, "HSE06": 25.3}, "principal_values_MHz": {"r²SCAN": [30.4, 30.8, 33.1], "LAK": [25.6, 26.0, 28.5], "HSE06": [24.2, 24.6, 27.2]}}, {"nucleus": "¹¹⁵In of atom 5", "neighbours": "O at 2.08, 2.09, 2.10 and 2.18 Å; nearest metal Ga at 2.96 Å", "from_the_defect_Å": 1.67, "in_the_perfect_film": "O at 2.05, 2.07, 2.11, 2.14 and 2.41 Å; nearest metal Ga at 3.16 Å", "moved_from_there_Å": 0.68, "spin_in_s,_p_and_d": {"r²SCAN": "0.054 0.057 0.018", "LAK": "0.056 0.065 0.017", "HSE06": "0.066 0.061 0.020"}, "isotropic_coupling_MHz": {"r²SCAN": 1650, "LAK": 1644, "HSE06": 1828}, "principal_values_MHz": {"r²SCAN": [1578, 1587, 1785], "LAK": [1565, 1572, 1795], "HSE06": [1749, 1755, 1979]}}, {"nucleus": "⁶⁹Ga of atom 47", "neighbours": "O at 1.82, 1.84 and 1.85 Å; nearest metal In at 2.96 Å", "from_the_defect_Å": 2.19, "in_the_perfect_film": "O at 1.81, 1.88, 1.89 and 1.89 Å; nearest metal In at 2.91 Å", "moved_from_there_Å": 0.41, "spin_in_s,_p_and_d": {"r²SCAN": "0.033 0.052 0.019", "LAK": "0.033 0.054 0.020", "HSE06": "0.034 0.056 0.021"}, "isotropic_coupling_MHz": {"r²SCAN": 625, "LAK": 608, "HSE06": 623}, "principal_values_MHz": {"r²SCAN": [581, 588, 707], "LAK": [558, 565, 701], "HSE06": [576, 583, 709]}}, {"nucleus": "¹⁷O of atom 137", "neighbours_(and_how_many_O_each_metal_has)": "Zn at 1.98 Å (4 O), In at 2.08 Å (4 O), Ga at 2.20 Å (4 O), In at 2.39 Å (6 O)", "from_the_defect_Å": 1.7, "in_the_perfect_film": "Ga at 1.87 Å (4 O), Ga at 2.04 Å (5 O), In at 2.26 Å (6 O), In at 2.41 Å (5 O)", "moved_from_there_Å": 1.65, "spin_in_s,_p_and_d": {"r²SCAN": "0.006 0.093 0.000", "LAK": "0.006 0.095 0.000", "HSE06": "0.007 0.094 0.000"}, "isotropic_coupling_MHz": {"r²SCAN": -50.7, "LAK": -55.4, "HSE06": -52.0}, "principal_values_MHz": {"r²SCAN": [-32.9, -33.1, -86.2], "LAK": [-38.6, -39.0, -88.7], "HSE06": [-33.5, -33.7, -88.8]}}, {"nucleus": "¹⁷O of atom 81", "neighbours_(and_how_many_O_each_metal_has)": "In at 2.06 Å (6 O), In at 2.09 Å (4 O), In at 2.12 Å (6 O)", "from_the_defect_Å": 3.33, "in_the_perfect_film": "In at 2.05 Å (6 O), In at 2.14 Å (5 O), In at 2.16 Å (6 O)", "moved_from_there_Å": 0.32, "spin_in_s,_p_and_d": {"r²SCAN": "0.006 0.051 0.000", "LAK": "0.006 0.053 0.000", "HSE06": "0.007 0.052 0.000"}, "isotropic_coupling_MHz": {"r²SCAN": -55.0, "LAK": -54.8, "HSE06": -58.5}, "principal_values_MHz": {"r²SCAN": [-45.0, -45.2, -74.8], "LAK": [-44.9, -45.2, -74.2], "HSE06": [-47.8, -47.9, -79.6]}}, {"nucleus": "⁶⁹Ga of atom 39", "neighbours": "O at 1.84, 1.87, 1.88 and 1.88 Å; nearest metal Ga at 3.23 Å", "from_the_defect_Å": 4.31, "in_the_perfect_film": "O at 1.80, 1.85, 1.88 and 1.90 Å; nearest metal Ga at 3.18 Å", "moved_from_there_Å": 0.07, "spin_in_s,_p_and_d": {"r²SCAN": "0.006 0.004 0.001", "LAK": "0.005 0.004 0.001", "HSE06": "0.005 0.004 0.001"}, "isotropic_coupling_MHz": {"r²SCAN": 115, "LAK": 102, "HSE06": 97}, "principal_values_MHz": {"r²SCAN": [112, 112, 121], "LAK": [99, 99, 109], "HSE06": [94, 94, 103]}}, {"nucleus": "¹¹⁵In of atom 2", "neighbours": "O at 2.06, 2.13, 2.14, 2.19, 2.26 and 2.53 Å; nearest metal Ga at 3.07 Å", "from_the_defect_Å": 4.97, "in_the_perfect_film": "O at 2.05, 2.14, 2.18, 2.18, 2.30 and 2.38 Å; nearest metal Ga at 3.08 Å", "moved_from_there_Å": 0.13, "spin_in_s,_p_and_d": {"r²SCAN": "0.004 0.001 0.000", "LAK": "0.003 0.001 0.000", "HSE06": "0.003 0.001 0.000"}, "isotropic_coupling_MHz": {"r²SCAN": 111, "LAK": 84, "HSE06": 94}, "principal_values_MHz": {"r²SCAN": [109, 110, 114], "LAK": [82, 83, 87], "HSE06": [92, 92, 97]}}], "ESR_pattern's_standard_deviation_mT": {"whole": {"r²SCAN": 172.4, "LAK": 171.3, "HSE06": 190.0}, "without_the_nucleus_that_adds_most": {"r²SCAN": 30.9, "LAK": 27.6, "HSE06": 28.3}}, "run_times": ["r²SCAN single point with spin, and hyperfine couplings, in VASP (174 atoms): 3,022 s on 16 vCPUs (AMD EPYC).", "LAK single point with spin, and hyperfine couplings, in VASP (174 atoms): 1,568 s on 16 vCPUs (Intel Xeon).", "HSE06 single point with spin, and hyperfine couplings, in VASP (174 atoms): 3,513 s on 32 vCPUs (Intel Xeon)."]}